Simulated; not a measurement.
{"formula": "RbHg(HF2)F4", "space_group": "P-1", "property": "electric field gradients and quadrupole couplings", "method": {"name": "r²SCAN", "program": "dft", "known_error": "These runs use's own PAW data, which differ from the ground state's."}, "notes": ["The gradients are for atoms at rest. Vzz is the tensor's principal value of largest size. A coupling is the size of eQVzz/h, for the isotope's tabulated quadrupole moment Q (Stone, IAEA, INDC(NDS)-0833, 2021). A site's number counts its element's sites in the structure's order.", "Spin–orbit coupling is left out, which can move the gradients at and beside Hg. In our tests it moved some heavy elements' by next to nothing, and Bi's in Bi₂Se₃ by over half.", "We haven't compared a gradient at Hg with measurement, so the known error doesn't cover it.", "Our tests had no ²H.", "The remaining notes are on the crystal's structure and ground state.", "The gap of a halide in r²SCAN is typically 25 to 35% too narrow, by our tests."], "caution": "The crystal's structure or ground state is in some doubt; see the notes after the results.", "structure": {"cell": {"a": 4.769, "b": 4.726, "c": 6.023, "alpha": 89.83, "beta": 97.23, "gamma": 99.82}, "sites": [["Rb", "1a", 0, 0, 0], ["Hg", "1h", 0.5, 0.5, 0.5], ["H", "1e", 0.5, 0.5, 0], ["F", "2i", 0.1544, 0.5499, 0.3121], ["F", "2i", 0.3026, 0.1364, 0.589], ["F", "2i", 0.4234, 0.6669, 0.8817]], "relaxed_in": "r²SCAN", "starting_structure": "a calculated one from the Alexandria database"}, "values": {"sites": {"Rb": {"Vzz_1e21_V_per_m2": -4.06, "asymmetry": 0.38, "isotope": "87Rb", "quadrupole_coupling_size_MHz": 13.1, "highest_NQR_line_MHz": 6.7}, "Hg": {"Vzz_1e21_V_per_m2": -13.3, "asymmetry": 0.27, "Vzz_axis": "at 79° to its shortest bond (to F)", "isotope": "201Hg", "quadrupole_coupling_size_MHz": 124, "highest_NQR_line_MHz": 62.9}, "H": {"Vzz_1e21_V_per_m2": 0.63, "asymmetry": 0.03, "isotope": "2H", "quadrupole_coupling_size_MHz": 0.044, "highest_NQR_line_MHz": 0.033}, "F1": {"Vzz_1e21_V_per_m2": 29.8, "asymmetry": 0.03}, "F2": {"Vzz_1e21_V_per_m2": 30.3, "asymmetry": 0.04}, "F3": {"Vzz_1e21_V_per_m2": 9.77, "asymmetry": 0.24}}}, "ground_state": {"method": "r²SCAN", "program": "dft", "energy_above_hull_meV_per_atom": 0, "magnetic_order": "none"}, "notes_on_the_results": {"notes": ["The remaining notes are on the crystal's structure and ground state.", "The crystal's relaxation moved far from the starting structure."]}, "run_times": {"this_property": ["r²SCAN single point with electric field gradients (9 atoms, 288 k-points): 29 s on 4 vCPUs (Intel Xeon)."]}}